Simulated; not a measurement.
{"formula": "RbAg2Zn2Br7", "space_group": "R32", "property": "spin–orbit splittings at the band edges", "method": {"name": "r²SCAN with spin–orbit coupling", "program": "dft", "known_error": "In our tests on 11 semiconductors with no atom heavier than tellurium, r²SCAN's split-off energies were typically 5% under the measured ones (in Carrier and Wei, arXiv:cond-mat/0403409), while its gaps are usually too narrow, and its spin splittings have had only one test against measurement (Sakano et al., arXiv:1205.3005)."}, "notes": ["The bands, and so the gap, were made self-consistent with spin–orbit coupling, with no atom moved.", "Coordinates of k are in the reciprocal axes of the conventional cell.", "The remaining notes are on the crystal's structure and ground state.", "r²SCAN+rVV10 puts Cu's and Ag's filled d levels too high, so such a compound's gap is typically 1 to 2 eV too narrow, and can close."], "values": {"r²SCAN_gap_without_the_coupling_eV": 3.18, "r²SCAN_gap_with_the_coupling_eV": 3.13, "valence_top_at": "zone-boundary point k = (0, 0, 1.5)", "conduction_bottom_at": "Γ", "valence_spin_splitting_meV": 0, "valence_spin_splitting_coefficient_α_eV_Å": "under 0.05", "conduction_spin_splitting_meV": 0, "conduction_spin_splitting_coefficient_α_eV_Å": "under 0.05"}, "structure": {"cell": {"a": 7.154, "c": 33.818}, "sites": [["Rb", "3a", 0, 0, 0], ["Ag", "6c", 0, 0, 0.2542], ["Zn", "6c", 0, 0, 0.4282], ["Br", "3b", 0, 0, 0.5], ["Br", "18f", -0.0002, 0.3629, 0.2596]], "relaxed_in": "r²SCAN+rVV10", "starting_structure": "a calculated one from the Alexandria database"}, "ground_state": {"method": "r²SCAN+rVV10", "program": "dft", "energy_above_hull_meV_per_atom": 144, "magnetic_order": "none"}, "notes_on_the_results": {"notes": ["Without the coupling, neither edge is a threefold level that lies clear of the other bands, so no split-off energy is given.", "Spins at the valence edge: the band's two branches lie within 1 meV of each other. Near the zone-boundary point k = (0, 0, 1.5) they have no splitting that is linear in k, or one with a coefficient under 0.05 eV Å.", "Spins at the conduction edge: the band's two branches lie within 1 meV of each other. Near Γ they have no splitting that is linear in k, or one with a coefficient under 0.05 eV Å. The fit gives about 0.029, which is too small to be resolved here."]}, "run_times": {"this_property": ["r²SCAN single point, 2 runs (12 atoms): 17 s (25 k-points) and 33 s (108 k-points) on 4 vCPUs (Intel Xeon).", "r²SCAN single point with band energies, 2 runs (12 atoms, 25 k-points): 24 s (bands at 13 k-points) and 51 s (bands at 27 k-points) on 4 vCPUs (Intel Xeon).", "r²SCAN+SOC single point with band energies (12 atoms, 25 k-points, with a search for the band edges over many further k-points): 74 s on 16 vCPUs (Intel Xeon).", "Together these used 28 vCPU-minutes."]}}